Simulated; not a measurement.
{"formula": "RbKZnPb", "space_group": "Amm2", "property": "band gap", "method": {"name": "HSE06, without phonons or spin–orbit coupling, but for the values that name the coupling", "program": "dft", "known_error": "In our tests on 27 semiconductors to which it gave under 1 eV, HSE06 missed the measured gap by 0.2 eV on average."}, "notes": ["The change that spin–orbit coupling makes to the gap is from HSE06 made self-consistent with it.", "Coordinates of k are in the reciprocal axes of the conventional cell."], "values": {"band_gap_eV": 0.42, "gap_type": "indirect", "valence_top_at": "zone-boundary point k = (0, 1, 0)", "conduction_bottom_at": "Γ", "least_direct_gap_eV": 0.69, "least_direct_gap_at": "Γ", "band_gap_with_spin_orbit_eV": 0.47, "least_direct_gap_with_spin_orbit_eV": 0.77}, "structure": {"cell": {"a": 6.618, "b": 11.256, "c": 8.296}, "sites": [["Rb", "4d", 0, 0.1691, 0], ["K", "4e", 0.5, 0.1681, 0.3094], ["Zn", "4c", 0.249, 0, 0.6515], ["Pb", "2a", 0, 0, 0.4007], ["Pb", "2b", 0.5, 0, 0.9014]], "relaxed_in": "r²SCAN", "starting_structure": "a calculated one from the Open Quantum Materials Database"}, "ground_state": {"method": "r²SCAN", "program": "dft", "energy_above_hull_meV_per_atom": 11, "band_gap_eV": 0.43, "band_gap_with_spin_orbit_eV": 0.48, "magnetic_order": "none"}, "notes_on_the_results": {"notes": ["The coupling changes the ground state's gap by at most a third, and on average narrows its direct gaps by under a third of the least one, so the bands are taken not to be inverted by it."]}, "run_times": {"this_property": ["HSE06 single point with band energies, 3 runs (8 atoms): from 12 s (3×3×3 k-mesh, bands at 8 k-points) to 32 s (60 k-points, bands at 5 k-points) on 16 vCPUs, summing to 65 s.", "HSE06+SOC single point with band energies (8 atoms, 36 k-points, bands at 3 k-points): 2.8 min on 16 vCPUs (Intel Xeon).", "Together these used 63 vCPU-minutes."]}}